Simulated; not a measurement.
{"formula": "LaNi2Ga", "space_group": "Pmma", "property": "Bader charges", "method": {"name": "r²SCAN, with Bader's analysis of the density", "program": "our DFT code", "known_error": "In our tests on over 100 crystals, our DFT code's and VASP's mean charges of an element differed by 0.01 e in the median, and by about 0.3 e at most, in perchlorates, where our DFT code's match a calculation with all the electrons."}, "notes": ["Sites are numbered by element in the order of the structure's list, and are given only where an element's atoms differ by 0.05 e or more.", "A Bader charge is not an oxidation state: in a salt it's usually smaller, and in an alloy it also counts how the atoms share the space.", "Our own script averages the atoms' charges, and gives any maximum of the density on a bond between two like atoms of a non-metal or metalloid to those atoms.", "Electrons between the atoms, as in an electride, count as an atom's unless the density has a maximum there."], "caution": "The crystal's structure or ground state is in some doubt; see the notes after the results.", "structure": {"cell": {"a": 5.175, "b": 4.022, "c": 6.8}, "sites": [["La", "2e", 0.25, 0, 0.2998], ["Ni", "2b", 0, 0.5, 0], ["Ni", "2e", 0.25, 0, 0.8854], ["Ga", "2f", 0.25, 0.5, 0.69]], "relaxed_in": "r²SCAN", "starting_structure": "a calculated one from the Alexandria database"}, "values": {"mean_charges_e": {"La": 1.36, "Ni": -0.45, "Ga": -0.47}, "charges_of_unlike_sites_e": {"Ni1": -0.41, "Ni2": -0.48}, "mean_basin_volumes_Å3": {"La": 22.0, "Ni": 13.9, "Ga": 20.9}}, "ground_state": {"method": "r²SCAN", "program": "our DFT code", "energy_above_hull_meV_per_atom": 5, "magnetic_order": "none"}, "notes_on_the_results": {"notes": ["The remaining notes are on the crystal's structure and ground state.", "Learned potentials relaxed some other structures of this formula and put them higher, and DFT didn't calculate them, so one may still be lower."]}, "run_times": {"this_property": ["Our DFT code, r²SCAN single point with Bader charges (8 atoms, 630 k-points): 48 s on 4 vCPUs (AMD EPYC)."]}}